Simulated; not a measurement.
{"formula": "K2Mg2Si2O7", "space_group": "P-31m", "property": "refractive index and optical absorption", "method": {"name": "r²SCAN by independent particles, moved to HSE06's gap, without excitons, local fields, phonons or spin–orbit coupling", "program": "dft", "known_error": "In our tests on 54 crystals with direct gaps over 1.2 eV, it missed the refractive index measured below the gap by 3% on average, while Abbe numbers were about a quarter too high, and absorption near the edge was often only half the measured."}, "notes": ["The onsets share the error of HSE06's gap. In our tests on 19 crystals other than halides to which it gave over 6 eV, HSE06 missed the measured gap, mostly an edge of absorption, by 0.65 eV on average, and was usually too narrow.", "The remaining notes are on the crystal's structure and ground state.", "The gap in r²SCAN is typically 20 to 30% too narrow, by our tests."], "values": {"refractive_index_at_long_wavelengths": 1.65, "electronic_permittivity": 2.73, "refractive_index_at_589_nm": 1.66, "birefringence_at_long_wavelengths": 0.002, "birefringence_at_589_nm": 0.002, "abbe_number": 77, "onset_of_direct_absorption_at_1_per_μm_eV": 7.19, "onset_above_band_gap_eV": 0.13, "onset_of_direct_absorption_at_10_per_μm_eV": 8.36, "direct_absorption_at_589_nm_per_μm": 0, "efficiency_of_an_ideal_solar_cell_0.5_μm_thick_by_direct_absorption_percent": 0.0}, "structure": {"cell": {"a": 5.08, "c": 6.591}, "sites": [["K", "2c", "1/3", "2/3", 0], ["Mg", "2d", "1/3", "2/3", 0.5], ["Si", "2e", 0, 0, 0.2574], ["O", "1a", 0, 0, 0], ["O", "6k", 0.3106, 0, 0.319]], "relaxed_in": "r²SCAN", "starting_structure": "a calculated one from the Materials Project"}, "ground_state": {"method": "r²SCAN", "program": "dft", "energy_above_hull_meV_per_atom": 12, "magnetic_order": "none"}, "notes_on_the_results": {"notes": ["Every transition is moved up by 0.99 eV, which makes the least direct gap 7.08 eV, as in HSE06. The band gap in HSE06 is 7.06 eV, and without phonons nothing is absorbed between the two.", "The transition across r²SCAN's least direct gap, at Γ, is allowed: its Kane energy 2|p|²/m is 2.10 eV, as a mean over polarisations (3.2 across c and 0.00 along c). That is summed over the 2 transitions within about 0.03 eV of the lowest.", "Some polarisation reaches 1 per μm at 7.13 eV, and at 7.37 eV all of them do, a spread of 0.24 eV. By axis, it is first reached at 7.13 eV across c and 7.37 eV along c.", "Up to 14 eV, the mean ε₂, smoothed, has a peak of 3.3 at 11.7 eV."]}, "run_times": {"this_property": ["HSE06 single point with band energies (13 atoms, 48 k-points, bands at 4 k-points): 10 s on 16 vCPUs (AMD EPYC).", "r²SCAN single point with independent-particle optics, 2 runs (13 atoms, 150 k-points): 9 s (1 k-point for the optics, 25 empty bands) and 4.0 min (37 empty bands) on 4 vCPUs (AMD EPYC).", "Together these used 19 vCPU-minutes."]}}